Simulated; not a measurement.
{"formula": "Tl2YPuS4", "space_group": "P2/m", "property": "band gap", "method": {"name": "HSE06, without phonons or spin–orbit coupling", "program": "dft", "known_error": "We have no test on such magnets, and in our tests on four magnetic dioxides of actinides HSE06 missed the measured gap by 0.3 eV on average."}, "notes": ["Whether the gap is direct is judged in the zone of the magnetic cell, which is twice as large as the crystal's primitive cell and folds its bands.", "Spin–orbit coupling, which is left out, splits a partly filled f shell, and may change this gap markedly.", "The remaining notes are on the crystal's structure and ground state.", "A partly filled 5f shell has several states in r²SCAN, and a calculation can end in one that is up to 0.1 eV per atom above the lowest, with another gap and another ranking of the magnetic orders.", "r²SCAN puts the filled 5f levels of plutonium too high and the empty ones too low, so the real gap may be much wider than r²SCAN's.", "r²SCAN+rVV10 can choose the wrong magnetic order, or give one to a crystal that really has none."], "caution": "The crystal's structure or ground state is in some doubt; see the notes after the results.", "values": {"band_gap_eV": 2.27, "gap_type": "direct", "least_direct_gap_eV": 2.27, "band_gap_with_spin_orbit_eV": null}, "structure": {"cell": {"a": 7.042, "b": 4.04, "c": 7.765, "beta": 107.4}, "sites": [["Tl", "1a", 0, 0, 0], ["Tl", "1e", 0.5, 0.5, 0], ["Y", "1f", 0, 0.5, 0.5], ["Pu", "1g", 0.5, 0, 0.5], ["S", "2m", 0.2287, 0, 0.7004], ["S", "2n", 0.2611, 0.5, 0.2983]], "relaxed_in": "r²SCAN+rVV10", "starting_structure": "a calculated one from the Alexandria database"}, "ground_state": {"method": "r²SCAN+rVV10", "program": "dft", "energy_above_hull_meV_per_atom": 1, "band_gap_eV": 0.91, "band_gap_with_spin_orbit_eV": 0.8, "magnetic_order": "antiferromagnetic"}, "notes_on_the_results": {"notes": ["HSE06 with spin–orbit coupling isn't set up here for magnets. The change that the coupling makes in r²SCAN+rVV10 would leave a gap of 2.16 eV, but what it does to this partly filled shell there needn't hold in HSE06.", "The remaining notes are on the crystal's structure and ground state.", "The ground state's moments on plutonium are the spins alone, without the orbital moments that spin–orbit coupling brings. The real moments on plutonium, and their order, may be quite different, or they may vanish."]}, "run_times": {"this_property": ["HSE06 single point with band energies, 2 runs (16 atoms, 24 k-points, bands at 5 k-points, spin-polarised): 5.6 to 23 min each on 16 vCPUs.", "PBEsol+U single point, 2 runs (16 atoms, 6 k-points, spin-polarised): 6 to 13 s each on 4 vCPUs (AMD EPYC).", "PBEsol+U search for the lowest filling of the orbitals (16 atoms, 6 k-points, spin-polarised, light settings): 31 s on 4 vCPUs (AMD EPYC).", "Together these used 7.7 vCPU-hours."]}}